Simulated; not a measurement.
{"formula": "TiTa3Mn4", "space_group": "P4/mmm", "property": "magnetic moments under pressure", "method": {"name": "r²SCAN, from cells of slightly less and more volume with the shape and atoms relaxed, at 0 K", "program": "dft", "known_error": "In our tests of r²SCAN on three strongly magnetic metals, the net moment's fall with pressure was within 12% of the measured one in two of them, but three times too small in YFe₂, and in 29 crystals whose d ln m/d ln V was 1 or more, another meta-GGA found no magnetic order in half, and typically differed by a factor of two in the rest."}, "notes": ["The values leave out spin–orbit coupling."], "caution": "The crystal's structure or ground state is in some doubt; see the notes after the results.", "values": {"log_moment_slope_with_log_volume": 10.5, "hydrostatic_bulk_modulus_GPa": 230}, "structure": {"cell": {"a": 3.03, "c": 12.092}, "sites": [["Ti", "1a", 0, 0, 0], ["Ta", "1b", 0, 0, 0.5], ["Ta", "2g", 0, 0, 0.2464], ["Mn", "2h", 0.5, 0.5, 0.1241], ["Mn", "2h", 0.5, 0.5, 0.3747]], "relaxed_in": "r²SCAN", "starting_structure": "a calculated one from the Alexandria database"}, "ground_state": {"method": "r²SCAN", "program": "dft", "energy_above_hull_meV_per_atom": 13, "magnetic_order": "ferrimagnetic", "kind_of_order_is_decided_in_this_method": false}, "notes_on_the_results": {"notes": ["With 2% less and more volume (steps of 0.02 in ln V), and the shape and atoms relaxed, in the same magnetic order, the pressure changes by +4.82 and −4.39 GPa, which is a bulk modulus of 230 GPa. Each 1% of volume changes a by 0.33% and c by 0.35%.", "The integral of the spin density's size, which is 0.20 μB per atom, changes by −18.10% when squeezed and by +23.76% when stretched, so d ln m/d ln V is 10.47. The net moment changes by −0.045 and +0.058 μB per formula unit.", "The remaining notes are on the crystal's structure and ground state.", "The magnetic order is undecided, since the lowest states are too close to rank with confidence. DFT often gives a metal weak moments that the real one lacks, so this one's may not be real."]}, "run_times": {"this_property": ["r²SCAN relaxation in a fixed cell, 6 runs (8 atoms, 768 k-points, spin-polarised): from 11 s (3 steps) to 22 s (4 steps) on 16 vCPUs (AMD EPYC), summing to 1.8 min."]}}